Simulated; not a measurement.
{"material": "rock-salt MgO with 1 Be for Mg in 16 formula units, as a (111) film clamped to the lattice of VN", "wanted": "its permittivity, soft modes and gap, as a capacitor's dielectric", "series": ["rock-salt MgO with 1 Be for Mg in 16 formula units, as a (hkl) film clamped to the lattice of VN: the film's plane changes", "rock-salt MgO with 1 Be for Mg in 16 formula units, as a (111) film clamped to the lattice of an electrode: the electrode changes", "rock-salt MgO with n times 1 Be for Mg, with its cations in a quasi-random order, as a (111) film clamped to the lattice of VN: the share changes"], "method": "Plane-wave PAW DFT in VASP 6.6.1 (a patched build, r10), at 0 K and without spin, in a neutral periodic cell, Mg₁₅BeO₁₆. It has a cutoff of 600 eV, mostly the GW potentials, a correction for Pulay stress, and 16 k-points, moved a quarter of a step off Γ. The learned potential PET-MAD searched for distortions from 33 shaken starts, and PBEsol relaxed its lowest 2 minima and went on from the lowest. Each functional relaxed the atoms and the lattice itself, and went on downhill wherever a vibration at Γ was unstable, alone or with a strain, whose stiffness was taken from the learned potential. So only distortions with this cell's period were tried. The film is a bulk cell with no surfaces, which can stretch and shear out of its plane. Its strain is counted from the stress-free cell's lattice in the same functional, with the shear that its dopants' order gives it, and is positive in tension. The electrode gives only its lattice, which is relaxed in that functional without spin. The misfit is between the two crystals' lattices, each averaged to its ideal phase's symmetry. Force constants are by central differences: along all 93 directions in PBEsol, and along the soft and polar ones (7 in r²SCAN+rVV10 and 9 in the LDA) in the others, with PBEsol's between the rest. Optical permittivities and Born charges are by perturbation theory, which VASP doesn't have for meta-GGAs. So each permittivity that is labelled r²SCAN+rVV10 has that functional's structure and forces, but PBEsol's optical part and Born charges on that structure. For fields of 1 MV/cm, the atoms are relaxed at fixed strain under the field's forces on their zero-field Born charges, with the symmetry that the field leaves. Gaps are on a finer mesh through Γ. A hybrid's is for the r²SCAN+rVV10 structure, as PBEsol's gap there plus the hybrid's change from it on a coarse mesh. The dielectric-dependent hybrid is PBE0 with its share of exact exchange set to 1 over PBEsol's mean optical permittivity there.", "definitions": "Permittivities are relative and at fixed strain, for one domain with classical ions at 0 K, and have no part from moving walls, hopping defects or carriers. a, b and c are the conventional axes of the ideal rock-salt structure, as this cell deforms them. Where it shears them, values along a, b and c are along the three perpendicular directions that lie nearest to them. A mean is a third of the trace. A numerical range is for every force constant being 0.1 eV/Å² stiffer or softer, and a permittivity is given as over a value where a direction that carries a dipole is too flat to resolve. The permittivity between two fields is the change in electric displacement over the change in field, each applied to the relaxed cell. An axis's soft mode is the lowest transverse vibration that gives at least a tenth of the ions' permittivity along it, or else the one that gives most. Where several give about a tenth, a slight change in the forces can change which that is. Even with no strain, a film's plane can split equal vibrations, and so their share. A negative frequency is an imaginary one. A polar distortion is one that allows a polarisation which the ions on their ideal sites wouldn't, and may be only a dopant's off-centring. Shifts are from the nearest ideal sites, less the anions' mean shift. Their polarisation has no part from the electrons, and includes that of the atoms that move around a dopant or vacancy, which isn't ferroelectricity. Space groups hold within 0.012 Å, and coordinations are Hoppe's effective ones. A cell's framework is the bonds of the cations on Mg's sites, up to 1.3 times each one's mean length. The cell counts as its phase while it keeps most of the ideal framework's bonds, gains few others, and keeps roughly its shape, so it may be tilted, distorted, or rebuilt around a dopant.", "known_errors": ["Against measurements, where the first method is judged by marks that were set beforehand. In these checks alone, a cell with any polar distortion counts as having a 1/ε of 0, since none of the measured crystals is ferroelectric.", "1/ε of rock-salt oxides at room temperature, in r²SCAN+rVV10, PBEsol and the LDA: 4 values are off by a mean 20%, 32% and 29%, or with signs −18%, −32% and −27% (mark 20%). That passes.", "1/ε between undoped oxides or their axes, in r²SCAN+rVV10, PBEsol and the LDA: 20 changes are off by 23%, 24% and 26% of their mean size (mark 50%); the sign is right in 20, 20 and 20 of 20 (mark 80%). That passes. Scored again afterwards, with each polar cell's own permittivity: 20 changes are off by 24%, 26% and 26% of their mean size; the sign is right in 20, 19 and 20 of 20.", "1/ε with doping or alloying, in rutile, perovskites and MgO, where Al in rutile has only a sign, in r²SCAN+rVV10, PBEsol and the LDA: 7 changes are off by 132%, 122% and 136% of their mean size (mark 50%); the sign is right in 8, 5 and 7 of 10 (mark 80%). That misses. Scored again afterwards, with each polar cell's own permittivity: 7 changes are off by 62%, 72% and 63% of their mean size; the sign is right in 8, 6 and 7 of 10.", "Anatase's soft mode under strain, with no measurement on strained rutile, in r²SCAN+rVV10, PBEsol and the LDA: 3 changes are off by 113%, 121% and 62% of their mean size (mark 50%); the sign is right in 3, 3 and 3 of 3 (mark 100%). That misses.", "The permittivity in a field has no check against measurements for such oxides.", "Undoped oxides' soft modes at room temperature, in r²SCAN+rVV10, PBEsol and the LDA: 11 values are off by a mean 17%, 27% and 15%, or with signs −14%, −27% and −9% (mark 15%). That misses.", "Lattice constants from rutile to RuO₂, IrO₂ and SnO₂, in r²SCAN+rVV10, PBEsol and the LDA: 6 changes are off by 10%, 17% and 16% of their mean size (mark 20%); the sign is right in 6, 6 and 6 of 6 (mark 100%). That passes.", "Undoped oxides' lattice constants at room temperature, in r²SCAN+rVV10, PBEsol and the LDA: 12 values are off by a mean 0.2%, 0.3% and 1.2%, or with signs −0.2%, −0.3% and −1.2% (mark 0.5%). That passes.", "Undoped oxides' optical permittivity, which for the first method is PBEsol's on its structure, in r²SCAN+rVV10, PBEsol and the LDA: 7 values are off by a mean 15%, 16% and 15%, or with signs 15%, 16% and 15% (mark 10%). That misses.", "Undoped oxides' gaps, mostly optical ones, in HSE06, the dielectric-dependent hybrid, r²SCAN+rVV10, PBEsol and the LDA: 18 values are off by a mean 8%, 6%, 29%, 42% and 40%, or with signs −2.6%, 3.0%, −29%, −42% and −40% (mark 10%); 11 changes are off by 38%, 20%, 38%, 48% and 43% of their mean size (mark 50%); the sign is right in 10, 11, 10, 9 and 10 of 11 (mark 80%). That passes.", "Measured films of about Mg₁₃Be₃O₁₆ have a permittivity of 18 (Lee and others), nearly twice MgO's, which this method misses: r²SCAN+rVV10 gives about 9.6, against MgO's 9.5.", "A finer k-mesh moved a soft mode's force constant by up to 0.1 eV/Å² in rutile, anatase and SrTiO₃, which is about 3% of a permittivity of 100, and 30% of one of 1,000. Equivalent axes can differ by as much. Four cases were repeated whole on finer meshes, which moved their gaps by under 1%.", "In the first 63 repeats in Quantum ESPRESSO, with other potentials, PBEsol's 1/ε differed by a median 3%. Soft crystals differed more: KTaO₃'s permittivity was about 330 here and 2,500 there, and BaO's 109 and 75.", "A doped cell is one arrangement, and not an average over them. So the arrangement, and the cell's shape, can decide the sign of a change, and of a trend with the share.", "The learned potential slightly favours polar forms. Of the first 135 cells that were searched again from another seed, two ended lower, by 1 and 4 meV per formula unit. "], "static_permittivity_normal_to_the_film": {"r²SCAN+rVV10": 9.89, "PBEsol": 10.5, "LDA": 10.2}, "static_permittivity_along_a_b_c": {"r²SCAN+rVV10": [9.24, 9.48, 9.24], "PBEsol": [9.66, 9.86, 9.66], "LDA": [9.4, 9.55, 9.4]}, "mean_static_permittivity": {"r²SCAN+rVV10": 9.32, "PBEsol": 9.73, "LDA": 9.45}, "principal_static_permittivities": {"r²SCAN+rVV10": [8.94, 9.1, 9.91], "PBEsol": [9.25, 9.4, 10.5], "LDA": [9.0, 9.12, 10.2]}, "optical_permittivity_along_a_b_c": {"PBEsol on the r²SCAN+rVV10 structure": [3.15, 3.16, 3.15], "PBEsol": [3.16, 3.16, 3.16], "LDA": [3.1, 3.11, 3.1]}, "normal to the film": {"static_permittivity's_numerical_range": {"r²SCAN+rVV10": [9.81, 9.98], "PBEsol": [10.4, 10.6], "LDA": [10.1, 10.3]}, "permittivity_between_fields_of_±1_MV_per_cm": {"r²SCAN+rVV10": 9.91, "PBEsol": 10.5, "LDA": 10.2}, "polarisation_gained_in_each_field_uC_per_cm2": {"r²SCAN+rVV10": [0.79, 0.79], "PBEsol": [0.84, 0.85], "LDA": [0.81, 0.82]}, "energy_stored_in_each_field_J_per_cm3": {"r²SCAN+rVV10": [0.39, 0.4], "PBEsol": [0.42, 0.43], "LDA": [0.41, 0.41]}}, "soft_mode_along_a_b_c_per_cm": {"r²SCAN+rVV10": [427, 387, 427], "PBEsol": [471, 380, 471], "LDA": [422, 389, 422]}, "its_share_of_the_ions'_permittivity": {"r²SCAN+rVV10": [0.17, 0.14, 0.17], "PBEsol": [0.16, 0.11, 0.16], "LDA": [0.14, 0.16, 0.14]}, "the_cell's_lowest_and_highest_optical_vibration_per_cm": {"PBEsol": [206, 693]}, "gap_eV": {"r²SCAN+rVV10": 5.8, "PBEsol": 4.84, "LDA": 5.21, "HSE06": 6.74, "dielectric-dependent hybrid": 8.18}, "dielectric-dependent_hybrid's_share_of_exact_exchange": 0.317, "space_group": {"r²SCAN+rVV10": "Cm, with a polar distortion", "PBEsol": "Cm, with a polar distortion", "LDA": "Cm, with a polar distortion"}, "a_b_c_A": {"r²SCAN+rVV10": [4.132, 4.144, 4.132], "PBEsol": [4.13, 4.141, 4.13], "LDA": [4.092, 4.101, 4.092]}, "angles_deg": {"r²SCAN+rVV10": [89.0, 88.8, 89.0], "PBEsol": [88.5, 88.3, 88.5], "LDA": [88.7, 88.5, 88.7]}, "volume_per_formula_unit_A3": {"r²SCAN+rVV10": 17.67, "PBEsol": 17.64, "LDA": 17.15}, "mean_polar_shift_of_Mg_along_a_b_c_A": {"r²SCAN+rVV10": [0.015, 0.015, 0.015], "PBEsol": [0.013, 0.014, 0.013], "LDA": [0.013, 0.013, 0.013]}, "polarisation_of_the_ions'_shifts_by_formal_charges_uC_per_cm2": {"r²SCAN+rVV10": 10.5, "PBEsol": 9.6, "LDA": 9.3}, "as_a_film": {"normal_along_a_b_c": [0.58, 0.58, 0.58], "electrode's_a_A": {"r²SCAN+rVV10": [4.095], "PBEsol": [4.074], "LDA": [4.045]}, "strain_of_a_that_sets_the_plane_percent": {"r²SCAN+rVV10": [-1.91], "PBEsol": [-2.92], "LDA": [-2.45]}, "mean_stress_in_the_plane_GPa": {"r²SCAN+rVV10": -7.4, "PBEsol": -11.6, "LDA": -10.3}, "energy_over_the_stress-free_cell_meV_per_formula_unit": {"r²SCAN+rVV10": 13.8, "PBEsol": 34.5, "LDA": 24.8}}, "what_explains_them_in_r²SCAN+rVV10": {"by_element": {"Mg": {"mean_bond_A": 2.068, "shortest_bond_A": 2.019, "coordination": 5.9, "largest_shift_A": 0.08, "mean_PBEsol_born_charge_along_a_b_c_e": [1.95, 1.95, 1.95]}, "Be": {"mean_bond_A": 1.673, "shortest_bond_A": 1.672, "coordination": 3.0, "largest_shift_A": 0.54, "mean_PBEsol_born_charge_along_a_b_c_e": [2.06, 2.05, 2.06]}, "O": {"largest_shift_A": 0.13, "mean_PBEsol_born_charge_along_a_b_c_e": [-1.96, -1.96, -1.96]}}, "framework's_bonds": {"ideal": 96, "lost": 3, "new": 0}, "valence_edge": {"over_the_mean_potential_at_the_oxygen_cores_eV": 121.51, "elements'_shares": {"O": 0.98}}, "conduction_edge": {"over_the_mean_potential_at_the_oxygen_cores_eV": 127.31, "elements'_shares": {"O": 0.5, "Mg": 0.42, "Be": 0.07}}}, "changes": {"from": "rock-salt MgO with 1 Be for Mg in 16 formula units, as a (111) film at 0% biaxial strain", "1000 over the static permittivity normal to the film": {"r²SCAN+rVV10": -2.3, "PBEsol": -1.8, "LDA": -4.5, "methods_agree_on_the_sign": "yes"}, "1000 over the mean static permittivity": {"r²SCAN+rVV10": 5.3, "PBEsol": 7.4, "LDA": 5.4, "methods_agree_on_the_sign": "yes"}, "the permittivity between fields of ±1 MV/cm normal to the film": {"r²SCAN+rVV10": 0.24, "PBEsol": 0.2, "LDA": 0.43, "methods_agree_on_the_sign": "too close to tell"}, "the gap, in eV": {"r²SCAN+rVV10": 0.21, "PBEsol": 0.31, "LDA": 0.28, "HSE06": 0.22, "dielectric-dependent hybrid": 0.25, "methods_agree_on_the_sign": "yes"}}, "r²SCAN+rVV10_structure": {"cell_A": [[4.203, 4.225, 4.203], [4.116, 4.144, -4.059], [-4.147, 4.062, -4.147]], "fractional_positions": {"Mg": "0.2429 0.0054 0.7497; 0.0038 0.2500 0.2455; 0.0041 0.0046 0.0001; 0.9985 0.7447 0.7556; 0.9983 0.4946 0.5051; 0.5023 0.2500 0.7456; 0.2428 0.5003 0.2445; 0.2495 0.7490 0.5009; 0.4932 0.9997 0.4948; 0.7569 0.9955 0.2545; 0.7486 0.2500 0.4992; 0.7586 0.4954 0.7547; 0.4932 0.7553 0.2503; 0.5024 0.5045 0.0001; 0.7485 0.7510 0.0000", "Be": "0.3204 0.2500 0.0003", "O": "0.9979 0.9968 0.5015; 0.9930 0.2500 0.7436; 0.9936 0.5057 0.0001; 0.4857 0.0193 0.0001; 0.2493 0.9943 0.2558; 0.4962 0.4985 0.4983; 0.9979 0.7485 0.2531; 0.2549 0.4807 0.7694; 0.2492 0.2500 0.5004; 0.4856 0.2500 0.2305; 0.7447 0.0015 0.7468; 0.4964 0.7515 0.7515; 0.2492 0.7497 0.0000; 0.7447 0.5032 0.2483; 0.7487 0.2500 0.0000; 0.7489 0.7503 0.4997"}}, "run_times": ["a search with the learned potential PET-MAD, 3 runs (8 to 32 atoms): 43 to 54 s each on 16 vCPUs (AMD EPYC, Intel Xeon).", "PBEsol relaxation in VASP, 5 runs (32 atoms): 74 to 150 s each on 32 vCPUs (AMD EPYC, Intel Xeon).", "PBEsol forces on displaced atoms in VASP, 11 runs (32 atoms): 276 to 604 s each on 32 vCPUs (AMD EPYC, Intel Xeon).", "PBEsol relaxation in VASP, 3 runs (8 atoms): 245 to 1,305 s each on 16 vCPUs (AMD EPYC, Intel Xeon).", "r²SCAN+rVV10 relaxation in VASP, 2 runs (32 atoms): 354 to 722 s each on 32 vCPUs (AMD EPYC, Intel Xeon).", "PBEsol permittivity and Born charges by perturbation theory in VASP, 3 runs (32 atoms): 313 to 364 s each on 32 vCPUs (AMD EPYC).", "r²SCAN+rVV10 forces on displaced atoms in VASP, 8 runs (32 atoms): 185 to 606 s each on 32 vCPUs (AMD EPYC, Intel Xeon).", "r²SCAN+rVV10 relaxation in VASP, 3 runs (8 atoms): 906 to 1,260 s each on 16 vCPUs (AMD EPYC, Intel Xeon).", "r²SCAN+rVV10 relaxation under constant forces in VASP, 2 runs (32 atoms): 349 to 510 s each on 32 vCPUs (AMD EPYC, Intel Xeon).", "r²SCAN+rVV10 levels on a fine mesh in VASP (32 atoms): 185 s on 32 vCPUs (AMD EPYC).", "PBEsol relaxation under constant forces in VASP, 2 runs (32 atoms): 63 to 67 s each on 32 vCPUs (Intel Xeon).", "PBEsol levels on a fine mesh in VASP, 3 runs (32 atoms): 92 to 110 s each on 32 vCPUs (AMD EPYC, Intel Xeon).", "LDA relaxation in VASP, 2 runs (32 atoms): 82 to 99 s each on 32 vCPUs (Intel Xeon).", "LDA forces on displaced atoms in VASP, 6 runs (32 atoms): 61 to 175 s each on 32 vCPUs (AMD EPYC, Intel Xeon).", "LDA relaxation in VASP (8 atoms): 1,143 s on 16 vCPUs (Intel Xeon).", "LDA permittivity and Born charges by perturbation theory in VASP (32 atoms): 253 s on 32 vCPUs (AMD EPYC).", "LDA relaxation under constant forces in VASP, 2 runs (32 atoms): 73 to 78 s each on 32 vCPUs (AMD EPYC, Intel Xeon).", "LDA levels on a fine mesh in VASP (32 atoms): 74 s on 32 vCPUs (AMD EPYC).", "HSE06 single point in VASP, 2 runs (32 atoms): 578 to 1,023 s each on 32 vCPUs (AMD EPYC).", "dielectric-dependent hybrid single point in VASP (32 atoms): 617 s on 32 vCPUs (AMD EPYC)."]}